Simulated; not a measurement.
{"formula": "Sc3In3ZrSe8", "space_group": "R-3m", "property": "point defect", "of": {"defect": "Sn on In's site"}, "method": {"name": "r²SCAN+rVV10 supercell at one k-point, searched from several starting structures in PBEsol, corrected for its size, and set against HSE06's band edges", "program": "VASP 6.6.1, with our DFT code for the band edges and the permittivity, and pydefect 0.10.1 for the correction", "known_error": "Twenty donors' levels were 0.15 eV from measured ones on average, but the seven deeper than 0.1 eV were 0.4 off and the worst 1.4; formation energies were 0.5 eV off for Schottky and Frenkel pairs, nearly all in halides, and a like calculation of neutral oxygen vacancies was 0.8 eV off; those tests had no host whose gap r²SCAN closes."}, "notes": ["Charges from +1 to −1 were calculated, in a supercell of 60 atoms whose images lie 11.7 Å apart. There, at one mean-value k-point, away from Γ, VASP relaxed eleven defect structures with PBEsol, and then, with r²SCAN+rVV10, the best at each charge that the defect held. A relaxation stops, often at its first step in the second functional, once it is predicted to gain under 4 meV more in the first or 8 meV in the second, and that gain is counted. One that runs out of steps may have up to 50 meV left. The size correction (after Kumagai and Oba) uses a static permittivity of 26 to 39 by axis, from our DFT code's perturbation theory with r²SCAN. That functional gives this crystal next to no gap, so the permittivity is a rough one, from a coarse k-mesh that avoids the points of high symmetry, and with the response to a field in HSE06."], "caution": "Some of these results are doubtful; see the notes after them.", "values": {"host_band_gap_eV": 0.29, "stable_charges": [1, 0], "transition_levels": [{"charges": "+1/0", "above_valence_band_eV": 0.28, "below_conduction_band_eV": 0.01, "kind": "shallow donor"}], "formation_energy_with_fermi_level_at_valence_band_top_eV": {"+1": 1.15, "0": 1.44, "-1": 2.02}, "formation_energy_with_fermi_level_in_mid_gap_eV": 1.3, "growth_for_these_energies": {"favours_the_defect": "most", "chemical_potentials_from_elements_at_0_K_eV": {"Sn": -0.15, "In": 0.0}, "in_equilibrium_with": ["the phases into which the crystal would decompose, in its place", "elemental In", "solid InSe from the Materials Project", "solid In₄SnSe₄ from the Materials Project"]}}, "structure": {"cell": {"a": 7.719, "c": 22.773}, "sites": [["Sc", "9d", 0.5, 0, 0.5], ["In", "9e", 0.5, 0, 0], ["Zr", "3b", 0, 0, 0.5], ["Se", "6c", 0, 0, 0.2335], ["Se", "18h", 0.1662, 0.8338, 0.568]], "relaxed_in": "r²SCAN+rVV10", "starting_structure": "a calculated one from the Alexandria database"}, "ground_state": {"method": "r²SCAN+rVV10", "program": "our DFT code", "energy_above_hull_meV_per_atom": 26, "magnetic_order": "none"}, "notes_on_the_results": {"notes": ["Aligned by the mean electrostatic potential, HSE06's valence-band top lies 0.07 eV below r²SCAN+rVV10's, and its conduction-band bottom 0.24 eV above r²SCAN+rVV10's, whose bands overlap by 0.02 eV with the supercell's settings. Since its bands meet or nearly do, r²SCAN+rVV10's edges needn't be the same states as HSE06's, so whatever rests on them is rough. Unless it is said below, a deep level stays put while those edges move, so its depth changes by that edge's shift.", "The level (+1/0) is shallow: no deeper state of its electron was found by a search that began in PBEsol, and a hydrogen-like model with a calculated band mass of 0.77 free-electron masses binds it by roughly 0.012 eV. No negative state was found to be stable in the gap (though the crossing (+1/−1) lies only 0.14 eV inside the conduction band).", "At a charge of +1, it has 6 Se at 3.00 to 3.12 Å, where In had 6 Se at 3.17 Å.", "At a charge of −1 it or the atoms near it can rearrange, but the best such structure that was found misses being stable by 0.29 eV where it comes nearest: it has 3 Se at 2.80 to 3.16 Å and 2 In at 3.23 Å, where In had 6 Se at 3.17 Å (of which 3 Se are now 3.52 to 3.72 Å away), and lies 0.8 Å off the site.", "These energies put the crystal 26 meV per atom above its competing phases of other formulas, which is within the functional's error, so it is taken as level with them, which narrows the chemical potentials' range or fixes them.", "At a charge of −1 the extra electrons spread widely from each of the search's usual starting structures that settled in PBEsol, whose conduction band lies too low. A DX centre isn't ruled out.", "With so narrow a gap in r²SCAN the bands are far from parabolic, so the band mass is rough, and so is a shallow level's depth. Only the nearest neighbours are listed, so longer bonds may be left out.", "The remaining notes are on the crystal's structure and ground state.", "The ground state's bands, in r²SCAN+rVV10, touch or overlap only slightly, and that functional can close a real gap."]}, "run_times": {"this_property": ["Our DFT code, r²SCAN single point, 2 runs (15 atoms): 10 s (25 k-points) and 17 s (100 k-points) on 4 vCPUs (AMD EPYC).", "Our DFT code, r²SCAN single point (15 atoms, 245 k-points): 9 s on 16 vCPUs (AMD EPYC).", "Our DFT code, r²SCAN single point with band energies, 2 runs (15 atoms, 4×4×4 k-mesh): 11 s (bands at 51 k-points) and 30 s (bands at 249 k-points) on 16 vCPUs (AMD EPYC).", "Our DFT code, r²SCAN single point with band energies, 2 runs (15 atoms, 4×4×4 k-mesh): 16 s (bands at 7 k-points) and 23 s (bands at 17 k-points) on 4 vCPUs (AMD EPYC).", "Our DFT code, HSE06 single point with band energies, 2 runs (15 atoms, 50 k-points): 2.0 min (bands at 1 k-point) and 4.1 min (bands at 3 k-points) on 16 vCPUs.", "Our DFT code, r²SCAN single point with band energies (15 atoms, 4×4×4 k-mesh, bands at 4 k-points): 20 s on 4 vCPUs (Intel Xeon).", "Our DFT code, r²SCAN DFPT permittivity and Born charges with their ground state (15 atoms, 25 k-points): 6.4 min on 16 vCPUs (Intel Xeon).", "Our DFT code, HSE06 DFPT permittivity and Born charges with their ground state (15 atoms, 25 k-points): 63 min on 32 vCPUs (Intel Xeon).", "Our DFT code, r²SCAN DFPT Γ-point phonons with their ground state (15 atoms, 25 k-points): 32 min on 16 vCPUs (Intel Xeon).", "pydefect, finite-size charge corrections, 11 runs: 2 to 3 s each on 4 vCPUs, summing to 28 s.", "Its runs, timed or not, include those on the perfect crystal, and any on an element, but not those behind its hull of competing phases."]}}